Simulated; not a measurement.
{"material": "amorphous C₇₄H₁₉B₇ at 2.886 g/cm³", "nominal_atomic_percent": {"B": 7.0, "C": 74.0, "H": 19.0}, "how_its_cells_were_made": "Learned potentials (NEPs) cooled 6 melts of about 116 atoms (starting temperature 4000 K) at 8.8 to 560 K/ps, at the stated density. Of several coolings of each, the amorphous one of lowest energy was annealed by the learned potential PET-MAD. The amorphous ones were 6 from NEP89. VASP, in r²SCAN+rVV10 without spin, then relaxed each glass's atoms at 0 K. Springs hindered gas molecules from forming while it was hot. The density is an input. So fast a quench leaves far more dangling bonds than a real film has, and the composition may really crystallise or unmix.", "cell": "Number 4 of 6. One cell's values scatter about the glass's.", "atoms_in_the_cell": {"B": 8, "C": 86, "H": 22}, "structure": {"method": "A learned potential's quench, last relaxed in r²SCAN+rVV10 by our DFT code.", "cubic_cell_side_angstrom": 8.693, "positions_angstrom": {"B": [[7.88, 5.9, 1.02], [6.91, 6.95, 8.03], [6.21, 5.98, 6.83], [3.58, 2.15, 2.9], [3.37, 2.17, 0.68], [5.59, 7.63, 7.24], [5.92, 1.36, 3.39], [1.74, 6.79, 8.4]], "C": [[0.28, 5.37, 6.83], [4.53, 2.5, 1.7], [7.56, 1.48, 5.47], [5.93, 8.42, 5.88], [7.81, 6.3, 7.01], [7.6, 3.28, 3.89], [1.04, 7.73, 0.69], [4.75, 0.48, 3.99], [2.31, 4.24, 1.4], [1.13, 4.78, 1.71], [2.3, 4.59, 5.43], [8.32, 1.06, 3.27], [2.0, 0.24, 3.55], [8.45, 3.58, 8.43], [2.26, 3.29, 0.25], [3.21, 7.46, 5.24], [8.34, 3.93, 6.84], [8.12, 7.8, 5.6], [3.77, 0.02, 1.82], [5.76, 6.98, 5.68], [5.22, 1.98, 5.91], [7.59, 5.57, 4.49], [3.58, 4.8, 1.92], [0.9, 2.63, 0.02], [7.58, 0.07, 1.22], [5.45, 4.38, 4.08], [7.12, 2.45, 1.53], [4.59, 4.0, 7.07], [5.8, 5.97, 2.78], [1.76, 7.03, 5.49], [2.22, 7.55, 4.14], [6.82, 4.25, 4.74], [6.91, 3.76, 6.23], [2.22, 6.47, 3.13], [5.36, 6.61, 1.5], [3.99, 6.01, 1.13], [0.87, 5.72, 2.9], [2.54, 1.01, 6.26], [4.73, 5.74, 3.87], [3.59, 8.68, 6.11], [8.19, 1.35, 1.77], [5.11, 8.09, 1.56], [4.81, 3.95, 1.7], [5.82, 4.53, 6.85], [2.72, 3.03, 3.75], [6.65, 2.27, 6.37], [7.13, 6.46, 3.31], [7.16, 2.9, 0.1], [0.8, 1.61, 1.12], [0.37, 5.16, 4.29], [7.22, 3.66, 2.47], [4.82, 0.59, 5.49], [8.56, 7.62, 1.48], [3.92, 5.9, 8.36], [0.94, 1.34, 3.97], [2.88, 2.31, 6.41], [8.35, 6.53, 2.4], [5.88, 4.4, 2.62], [1.18, 0.61, 6.16], [0.56, 3.13, 5.91], [4.44, 6.49, 5.13], [7.26, 1.81, 4.05], [6.49, 6.15, 0.61], [3.34, 5.38, 3.29], [0.34, 1.66, 5.62], [1.52, 0.42, 0.48], [4.27, 2.58, 6.85], [6.92, 1.8, 7.79], [0.8, 8.02, 5.96], [3.15, 7.04, 7.86], [1.41, 2.69, 3.85], [0.22, 4.88, 0.46], [0.34, 3.62, 4.39], [1.21, 5.63, 5.54], [7.33, 6.54, 5.57], [7.24, 0.11, 5.64], [5.85, 1.7, 1.88], [2.86, 4.36, 4.23], [3.05, 0.66, 0.7], [4.03, 7.88, 7.31], [3.46, 0.63, 3.13], [3.56, 4.74, 7.63], [6.12, 0.26, 1.52], [1.17, 5.36, 8.04], [2.22, 4.24, 7.72], [1.98, 3.47, 6.36]], "H": [[1.02, 2.07, 7.8], [3.33, 6.82, 1.33], [6.11, 1.15, 8.11], [1.42, 2.0, 1.91], [2.32, 7.01, 2.2], [4.13, 5.69, 5.8], [6.94, 7.46, 3.69], [8.16, 0.0, 3.43], [5.09, 2.54, 5.01], [3.56, 0.34, 8.49], [5.08, 8.16, 3.76], [7.98, 4.31, 2.09], [6.36, 3.61, 8.65], [4.4, 2.08, 7.85], [1.56, 0.01, 2.59], [4.75, 3.63, 4.35], [4.92, 6.05, 8.05], [7.61, 0.09, 0.13], [6.17, 5.23, 0.13], [5.12, 4.19, 0.69], [1.45, 0.56, 8.1], [7.81, 1.18, 7.72]]}}, "density": {"method": "It's an input.", "g_per_cm3": 2.89}, "pressure": {"method": "The static pressure at that density, in r²SCAN+rVV10 by our DFT code.", "known_error": "It was within 1.5 GPa of VASP's in 19 films. It depends on the quench, and isn't a prediction of a deposited film's stress.", "caution": "Some of these results are doubtful; see the notes after them.", "gpa": 23.3, "notes_on_the_results": {"caution": ["At this density the quenched network is strongly compressed, so the values below aren't those of a film that is free of stress."]}}, "thermal_conductivity": {"method": "Calculated by the harmonic theory of Allen and Feldman, in r²SCAN+rVV10 without spin, by our plane-wave PAW DFT code. That relaxed the cell's atoms again at its volume, to 0.003 eV/Å, and found its force constants by perturbation theory, at 500 eV and the k-point (¼, ¼, ¼). They were interpolated to 4×4×4 wavevectors. The long-ranged forces of the Born charges are left out in this cell, where the filled and empty levels at that k-point, which may be a defect's, lie within 0.5 eV, and the levels there are smeared by 0.05 eV. A mode's diffusivity sums its couplings to the others by the heat flux, and we gave that sum's delta function a Gaussian's standard deviation of 3 meV, which is four spacings of the lower half of the modes. The modes have Bose–Einstein statistics, and the structure is frozen at every temperature. Anharmonicity, the long free paths of sound waves, any electrons' heat and a film's interfaces are left out.", "known_error": "It failed its check, and can read far too low. For 17 films of silicon nitride, silicon and carbon at room temperature, it gave a median 0.7 of the measured value, and 0.4 to 1.0 for eight in ten. It told them apart no better than one constant does. Hydrogenated silicon came out at a third of the measured value, and a bulk diamond-like carbon at under a tenth. Three carbon films read 0.8 to 1.5 at room temperature, and 0.4 to 0.9 at 100 K.", "cautions": ["Some of these results are doubtful; see the notes after them."], "at_300_k_w_per_m_k": 2.1, "along_x_y_and_z_at_300_k_w_per_m_k": [2.66, 2.2, 1.44], "by_temperature_w_per_m_k": {"100 K": 0.466, "150 K": 0.896, "200 K": 1.33, "250 K": 1.74, "300 K": 2.1, "400 K": 2.65, "500 K": 3.03, "600 K": 3.29}, "notes_on_the_results": {"cautions": ["In this cell, halving or doubling the Gaussian changes the value at 300 K by 17%.", "In this cell, halving or doubling the Gaussian changes the value at 100 K by 49%."]}}, "run_times": ["r²SCAN+rVV10 relaxation, perturbation theory and Allen–Feldman sums in our DFT code (116 atoms): 316 s on 16 vCPUs (AMD EPYC)."]}